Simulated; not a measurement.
{"material": "amorphous In₅₃Ge₂₂Zn₁₃Al₁₂ oxide", "nominal_atomic_percent": {"Al": 4.72, "Ge": 8.64, "In": 20.83, "O": 60.71, "Zn": 5.11}, "how_its_cells_were_made": "The learned potential PET-MAD-S 1.6 cooled 6 melts of about 99 atoms (starting temperature 3400 to 3900 K) at 76 to 85 K/ps, with its pressure corrected to DFT's, to 45% of their starting temperature, and then to 300 K in a few ps. VASP, in r²SCAN+rVV10 without spin, then relaxed each glass's atoms and volume at 0 K. Springs kept the hot anions from pairing. So fast a quench leaves more disorder than a real glass has, and the composition may really crystallise or unmix.", "cell": "Number 1 of 5. One cell's values scatter about the glass's.", "atoms_in_the_cell": {"Al": 5, "Ge": 9, "In": 21, "O": 62, "Zn": 5}, "structure": {"method": "A learned potential's quench, last relaxed in r²SCAN+rVV10 by our DFT code.", "cubic_cell_side_angstrom": 10.985, "positions_angstrom": {"Al": [[3.05, 5.72, 0.09], [10.56, 4.23, 1.36], [3.36, 5.51, 3.32], [8.42, 1.3, 0.18], [9.14, 3.49, 3.99]], "Ge": [[5.52, 5.88, 8.73], [9.99, 6.36, 8.27], [8.71, 8.33, 6.13], [0.98, 2.3, 4.81], [8.23, 4.21, 9.93], [3.67, 10.07, 8.48], [10.23, 10.31, 9.61], [0.63, 6.73, 2.58], [8.68, 0.7, 3.37]], "In": [[6.66, 10.23, 5.02], [5.85, 3.15, 3.57], [0.47, 5.83, 5.46], [2.2, 9.61, 0.56], [4.61, 1.65, 6.33], [2.99, 3.59, 8.85], [6.12, 1.14, 9.41], [7.41, 9.28, 1.29], [3.48, 10.73, 3.4], [10.21, 7.64, 10.9], [6.97, 8.88, 8.9], [5.43, 3.69, 0.22], [7.84, 6.02, 2.0], [2.94, 2.56, 1.97], [7.39, 3.34, 6.92], [10.66, 3.23, 7.27], [0.28, 9.18, 4.05], [4.74, 7.77, 0.88], [3.33, 8.18, 5.73], [6.05, 7.02, 4.31], [2.18, 6.96, 8.53]], "O": [[2.03, 5.25, 9.67], [0.33, 1.4, 6.22], [5.71, 3.51, 5.66], [10.57, 7.08, 4.0], [10.59, 2.46, 3.73], [1.02, 3.86, 5.6], [8.43, 0.44, 5.18], [9.09, 3.79, 5.72], [2.82, 7.6, 10.65], [9.48, 4.66, 2.69], [2.11, 0.51, 1.72], [1.79, 7.03, 6.44], [3.8, 3.86, 3.51], [7.4, 10.5, 2.96], [0.79, 2.93, 1.27], [3.96, 9.52, 1.74], [6.47, 1.48, 7.38], [0.17, 9.59, 10.93], [3.21, 3.05, 6.84], [5.36, 10.27, 8.85], [3.56, 6.26, 1.77], [8.93, 7.75, 1.48], [5.13, 8.82, 4.98], [5.15, 2.31, 1.78], [0.23, 5.92, 1.07], [7.73, 9.52, 7.01], [9.21, 1.27, 1.71], [10.33, 10.83, 3.36], [6.31, 7.59, 2.31], [6.38, 8.29, 10.76], [2.24, 9.54, 4.58], [3.29, 3.96, 0.47], [8.99, 5.96, 9.65], [4.07, 5.44, 7.82], [6.26, 7.2, 7.95], [6.78, 5.15, 3.58], [10.89, 10.63, 8.05], [0.09, 5.24, 7.53], [2.54, 10.57, 9.68], [2.36, 1.64, 4.04], [10.25, 9.11, 5.87], [4.62, 2.53, 9.62], [4.09, 6.25, 4.78], [5.07, 0.67, 4.53], [0.13, 7.5, 9.0], [1.07, 8.36, 2.17], [3.25, 0.18, 7.15], [9.71, 3.73, 10.9], [7.24, 4.87, 0.38], [8.96, 9.08, 9.65], [6.71, 4.53, 8.7], [9.84, 0.97, 10.14], [7.28, 10.98, 10.88], [8.92, 3.38, 8.41], [9.05, 6.78, 6.86], [3.5, 8.46, 7.84], [1.12, 2.49, 8.74], [4.83, 5.81, 10.39], [7.79, 8.14, 4.68], [7.39, 2.55, 10.43], [1.61, 5.61, 3.5], [7.85, 2.38, 3.57]], "Zn": [[1.51, 0.76, 7.85], [4.06, 4.61, 6.0], [0.24, 1.1, 2.09], [0.19, 2.46, 10.39], [9.87, 0.0, 6.38]]}}, "density": {"method": "The volume that VASP's r²SCAN+rVV10 gave after the learned potential's quench.", "known_error": "It was 4% from the measured density (root mean square) in 45 oxide glasses and dense films.", "g_per_cm3": 5.66}, "thermal_conductivity": {"method": "Calculated by the harmonic theory of Allen and Feldman, in r²SCAN+rVV10 without spin, by our plane-wave PAW DFT code. That relaxed the cell's atoms again at its volume, to 0.003 eV/Å, and found its force constants by perturbation theory, at 500 eV and Γ. They were interpolated to 4×4×4 wavevectors, with the long-ranged forces of the Born charges. A mode's diffusivity sums its couplings to the others by the heat flux, and we gave that sum's delta function a Gaussian's standard deviation of 1.1 meV, which is four spacings of the lower half of the modes. The modes have Bose–Einstein statistics, and the structure is frozen at every temperature. Anharmonicity, the long free paths of sound waves, any electrons' heat and a film's interfaces are left out.", "known_error": "It usually reads low, and it failed its check on films. For about 55 bulk oxide glasses at room temperature, it gave a median 0.8 of the measured value, and 0.65 to 1.1 for eight in ten. About a quarter of those were measured as diffusivities, which we multiplied by our own heat capacities. For 19 oxide and nitride films the median was 0.8 too, but that range was 0.5 to 1.6, and it predicted the changes between one laboratory's films no better than assuming none. In–Zn and In–Ga–Zn oxides read 0.45 to 0.75, and no oxide of Hf or Zr could be checked. Other temperatures are nearly unchecked, and the cold values can be much lower still, as Si₃N₄'s was at 100 K.", "at_300_k_w_per_m_k": 0.695, "along_x_y_and_z_at_300_k_w_per_m_k": [0.696, 0.662, 0.726], "by_temperature_w_per_m_k": {"100 K": 0.397, "150 K": 0.519, "200 K": 0.6, "250 K": 0.656, "300 K": 0.695, "400 K": 0.742, "500 K": 0.769, "600 K": 0.784}}, "dielectric_response": {"method": "Perturbation theory in r²SCAN+rVV10 by our DFT code, on a shifted 2×2×2 mesh, with the ions' part from the harmonic modes at Γ. One soft mode can dominate that part in a cell.", "known_error": "These weren't themselves checked against measurements. In 356 oxide cells both constants were a median 2% above those of a method in VASP, whose static constant erred by about 25% against measured oxides. That one was 1.6 to 1.8 times too high for five of nine films with much La or Zr, and only 0.4 to 0.6 of the four highest measured constants, those of Nb₂O₅, SrTa₂O₆, LaLuO₃ and a bismuth borate.", "electronic_dielectric_constant": 3.82, "static_dielectric_constant": 11.5, "mean_born_charges_e": {"Al": 2.76, "Ge": 3.42, "In": 3.22, "O": -1.98, "Zn": 2.17}}, "notes_on_the_results": {"remarks": ["One melt gave no relaxation. The relaxation stalled."]}, "run_times": ["r²SCAN+rVV10 relaxation, perturbation theory with a field and Allen–Feldman sums in our DFT code (102 atoms): 643 s on 16 vCPUs (AMD EPYC)."]}